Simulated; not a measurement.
{"fragment": "Si2H6", "formula": "Si2H6", "face": "Ir(100)", "about": "Part of a network of reactions for the thermal atomic layer deposition of Ir on itself. The slab was cut from the crystal at rev-vdW-DF2's lattice (a = 3.859 Å), and is 7.7 Å thick, with its lowest 60% of atoms held. In rev-vdW-DF2 its surface energy is 22% above that of the lowest face that was tried, (111). In rev-vdW-DF2's tests of this slab with Cl, CO and an adatom, a finer k-mesh than the energies' moved an energy of adsorption by up to 0.009 eV (0.5%), a wider cell (where the site was the same) by 0.02 eV (0.9%), and more held layers by 0.06 eV (3.3%), where the percentages are of those energies' mean size. This face is as it was cut. A real clean Ir(100) takes on a denser, nearly hexagonal top layer, which many adsorbates undo, and which wasn't calculated.", "method": "Plane-wave PAW DFT. rev-vdW-DF2 made the structures and vibrations, from starts that learned potentials proposed, and r²SCAN+rVV10, optB88-vdW and RPBE are single points on those structures. optB88-vdW is close kin to rev-vdW-DF2, so their agreement shows little, and RPBE has no dispersion, so it binds large fragments too weakly. A star marks what is adsorbed. Each fragment is alone in its cell on a clean face, where a film that grows is crowded and rough. Energies are electronic, with no zero-point energy unless they say so. The slab is Ir80, with its lowest 48 atoms held, in a cell of 1.19 nm² by 25 Å, with a dipole correction. Its k-mesh is 2×2 shifted for structures and 3×3 shifted for energies, which are extrapolated from a Gaussian smearing of 0.2 eV. Each energy had a search for lower electronic states. rev-vdW-DF2's also tested for a magnet, and the other methods have spin only where it found one. Free molecules and solids were relaxed in rev-vdW-DF2 too, in cells and meshes of their own, and each method has one cutoff for them and the slab. Atoms count as bonded within 1.22 times the sum of their covalent radii plus 0.1 Å, and hollows of different stacking aren't told apart. Wavenumbers are with the slab held still, so by the reduced mass the stretch of a bond to one of its atoms is too low, by up to about half where that atom is much the lighter.", "search": "The learned potential PET-MAD relaxed 40 starts, which were made by bringing the free molecule down onto the face, so a form that lies behind a barrier isn't among them. Another learned potential relaxed 96 more starts. DFT relaxed 2 of the proposed structures.", "known_errors": ["Against 9 binding energies of H, O and small molecules on Ru, Rh and Ir, derived from measurements, the mean absolute error was 0.33 eV (29% of the mean size) in rev-vdW-DF2, 0.49 (43%) in r²SCAN+rVV10, 0.33 (29%) in optB88-vdW and 0.29 (25%) in RPBE. In rev-vdW-DF2, all of them were too strong. RPBE's error is mostly that of NH₃ and two alkanes, which it binds too weakly or not at all. In rev-vdW-DF2, 7 differences between them of over 0.2 eV (0.61 on average) were 25% off, and 100% had the right sign. So rev-vdW-DF2 missed our pass mark (0.2 eV and 25%, with differences under 50% off and 85% right in sign). Trends between faces are barely tested. No measured case had a halogen, a precursor or a large ligand, or was on Mo or a compound.", "A random 75 early fragments were searched again, about three times as hard and from another seed. In rev-vdW-DF2 that found a state over 0.1 eV lower (3% of a mean formation energy) in 6 of them, by at most 0.8 eV. The larger ones among them had had about 50 to 65 starts on PET-MAD, where later ones have 112."], "first_starts_that_became_something_else_on_PET-MAD": {"2 SiH* + 4 H*": 17, "SiHSiH* + 4 H*": 7, "SiH2* + SiH* + 3 H*": 6, "SiH2SiH* + 3 H*": 5, "others": 5}, "outcome": "No minimum was found in which it stays whole. In rev-vdW-DF2 the lowest of its starts relaxed to SiHSiH* + 4 H*.", "run_times": ["a search for a fragment's poses with the learned potential PET-MAD (88 atoms): 487 s on 16 vCPUs (Intel Xeon).", "relaxations with a learned potential, and not DFT (88 atoms): 20 s on one shared H100.", "rev-vdW-DF2 relaxation of a slab, 3 runs (80 to 88 atoms): 58 to 449 s each on 16 vCPUs (Intel Xeon).", "rev-vdW-DF2 single point on a slab, with a search for lower electronic states, 2 runs (80 atoms): 29 to 641 s each on 16 vCPUs (AMD EPYC).", "r²SCAN+rVV10 single point on a slab, with a search for lower electronic states (80 atoms): 193 s on 16 vCPUs (AMD EPYC).", "optB88-vdW single point on a slab, with a search for lower electronic states (80 atoms): 49 s on 16 vCPUs (AMD EPYC).", "RPBE single point on a slab, with a search for lower electronic states (80 atoms): 56 s on 16 vCPUs (AMD EPYC)."]}